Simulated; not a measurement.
{"formula": "AgGeBO4", "space_group": "I-4", "property": "dielectric response", "method": {"name": "r²SCAN perturbation theory, at 0 K", "program": "dft", "known_error": "In our tests against measurements, in r²SCAN, electronic permittivities under 5, in transition metals' compounds, were typically 10% off (4 crystals), and static ones under 20 were 4% off (85, mostly measured at room temperature)."}, "notes": ["The indices and the reflectance, at normal incidence, hold well below the gap and above the vibrations, and the polarisability is by Clausius and Mossotti's relation. A single permittivity is a mean over directions, and the single index and the reflectance follow from the mean electronic permittivity. The principal indices are listed lowest first, and the birefringence is their spread.", "Tensors have x along a and y in the plane of a and b, and a Born tensor is that of the atom at its site's listed position, with a row for each direction of the field.", "The listed frequencies are harmonic, at Γ and transverse, with each degenerate set given once. Stability away from Γ wasn't calculated.", "The static permittivity is for a cell that keeps its shape, so it leaves out any part from a piezoelectric strain.", "The remaining notes are on the crystal's structure and ground state.", "r²SCAN puts Cu's and Ag's filled d levels too high, so such a compound's gap is typically 0.8 to 1.5 eV too narrow, and can close."], "structure": {"cell": {"a": 4.872, "c": 7.034}, "sites": [["Ag", "2a", 0, 0, 0], ["Ge", "2b", 0, 0, 0.5], ["B", "2c", 0, 0.5, 0.25], ["O", "8g", 0.1214, 0.2767, 0.3646]], "relaxed_in": "r²SCAN", "starting_structure": "a calculated one from the Open Quantum Materials Database"}, "values": {"static_permittivity": 7.4, "electronic_permittivity": 3.33, "ionic_permittivity": 4.06, "refractive_index": 1.83, "principal_refractive_indices": [1.804, 1.836, 1.836], "birefringence": 0.032, "reflectance_below_the_gap": 0.085, "electronic_polarisability_Å3_per_formula_unit": 8.72, "static_permittivity_tensor": [[7.39, 0, 0], [0, 7.39, 0], [0, 0, 7.42]], "electronic_permittivity_tensor": [[3.37, 0, 0], [0, 3.37, 0], [0, 0, 3.26]], "born_charges_e": [{"site": "Ag", "mean": 1.31, "tensor": [[1.39, 0.03, 0], [-0.03, 1.39, 0], [0, 0, 1.17]]}, {"site": "Ge", "mean": 3.47, "tensor": [[3.55, -0.11, 0], [0.11, 3.55, 0], [0, 0, 3.31]]}, {"site": "B", "mean": 2.79, "tensor": [[2.77, 0.47, 0], [-0.47, 2.77, 0], [0, 0, 2.85]]}, {"site": "O", "mean": -1.89, "tensor": [[-1.48, -0.12, -0.3], [0.08, -2.37, 0.76], [-0.31, 0.73, -1.83]]}], "infrared_active_frequencies_cm-1": [102, 110, 208, 349, 443, 522, 726, 765, 865, 888], "permittivity_that_each_adds": [0.29, 0.95, 0.15, 0.71, 0.8, 0.0, 0.0, 0.06, 0.38, 0.72], "other_optical_frequencies_cm-1": [367, 440, 960], "highest_polar_longitudinal_frequency_cm-1": 1037}, "ground_state": {"method": "r²SCAN", "program": "dft", "energy_above_hull_meV_per_atom": 47, "magnetic_order": "none"}, "notes_on_the_results": {"notes": ["Of the 4.06 that the ions add to the mean permittivity, 0.95 comes from the vibration at 110 cm⁻¹ (kinetic energy 47% O and 40% Ag), 0.80 from that at 443 cm⁻¹ (63% O and 31% Ge) and 0.72 from that at 888 cm⁻¹ (53% B and 46% O). The lowest vibration that adds 0.1 or more is at 102 cm⁻¹ (57% Ag, 25% Ge and 16% O), and adds 0.29. The polar vibrations' mean frequency, weighted by what each adds and taken over inverse squares, is 183 cm⁻¹.", "The lowest optical vibration's kinetic energy is 57% Ag, 25% Ge and 16% O, and the highest one's 100% O."]}, "run_times": {"this_property": ["r²SCAN DFPT Γ-point phonons, permittivity and Born charges with their ground state (7 atoms, 6×6×6 k-mesh, further k-points of its own for the field's response): 24 s on 16 vCPUs (Intel Xeon)."]}}